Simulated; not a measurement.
{"formula": "Nb2NiRh", "space_group": "I4/mmm", "property": "Bader charges", "method": {"name": "r²SCAN, with Bader's analysis of the density", "program": "our DFT code", "known_error": "In our tests on over 100 crystals, our DFT code's and VASP's mean charges of an element differed by 0.01 e in the median, and by about 0.3 e at most, in perchlorates, where our DFT code's match a calculation with all the electrons."}, "notes": ["A Bader charge is not an oxidation state: in a salt it's usually smaller, and in an alloy it also counts how the atoms share the space.", "Our own script averages the atoms' charges, and gives any maximum of the density on a bond between two like atoms of a non-metal or metalloid to those atoms.", "Electrons between the atoms, as in an electride, count as an atom's unless the density has a maximum there."], "structure": {"cell": {"a": 3.916, "c": 7.747}, "sites": [["Nb", "4d", 0, 0.5, 0.25], ["Ni", "2a", 0, 0, 0], ["Rh", "2b", 0, 0, 0.5]], "relaxed_in": "r²SCAN", "starting_structure": "a calculated one from the Alexandria database"}, "values": {"mean_charges_e": {"Nb": 0.9, "Ni": -0.65, "Rh": -1.16}, "mean_basin_volumes_Å3": {"Nb": 13.8, "Ni": 13.7, "Rh": 18.1}}, "ground_state": {"method": "r²SCAN", "program": "our DFT code", "energy_above_hull_meV_per_atom": 60, "magnetic_order": "none"}, "run_times": {"this_property": ["Our DFT code, r²SCAN single point with Bader charges (4 atoms, 3,456 k-points): 28 s on 4 vCPUs (Intel Xeon)."]}}